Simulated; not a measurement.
{"formula": "SrRuF6", "space_group": "C2", "property": "magnetic ground state among collinear orders", "method": {"name": "r²SCAN", "program": "our DFT code", "known_error": "On insulators without a U in our tests, it told rightly whether a magnet has a net moment or is an antiferromagnet in 124 of 135, missed measured ordered moments by 0.4 μB on average, and gave an order to 9 of 22 that really have none. Its competing phases and elements may have used one too. Put on one zero, their energies agreed within 0.13 meV per atom in nine of ten, but about one magnetic run in fifty ended in another state."}, "notes": ["The moments are spins alone, and a site's is that within a sphere whose radius is about 0.4 of its atom's shortest bond. That holds only a third to three quarters of a 4d or 5d ion's spin.", "A label such as F6 counts that element's sites, in the structure's order."], "caution": "Some of these results are doubtful; see the notes after them.", "values": {"magnetic_order": "antiferromagnetic", "kind_of_order_is_decided_in_this_method": false, "net_moment_μB_per_formula_unit": 0.0, "site_moments_μB": {"Ru": [1.16, -1.16], "F6": [0.1, -0.1], "F3": [0.04, -0.04], "F4": [0.1, -0.1], "F5": [0.05, -0.05]}, "list_of_orders_from_another_structure_or_filling": [{"order": "the ground state's order (spins opposed in half of the Ru–Ru pairs at 5.23 Å and 2/3 at 5.37 Å)", "energy_meV_per_magnetic_atom": -153}, {"order": "spins opposed in all of the Ru–Ru pairs at 5.23 Å and 2/3 at 5.37 Å", "energy_meV_per_magnetic_atom": -146}, {"order": "spins opposed in none of the Ru–Ru pairs at 5.23 Å and 2/3 at 5.37 Å", "energy_meV_per_magnetic_atom": -145}, {"order": "parallel spins", "energy_meV_per_magnetic_atom": 0}]}, "structure": {"cell": {"a": 11.411, "b": 8.529, "c": 5.687, "beta": 115.77}, "sites": [["Sr", "2a", 0, 0, 0], ["Sr", "2b", 0, 0.3861, 0.5], ["Ru", "4c", 0.2483, 0.2873, 0.2867], ["F", "4c", 0.1223, 0.2454, 0.9233], ["F", "4c", 0.1316, 0.1698, 0.3954], ["F", "4c", 0.1368, 0.8258, 0.3529], ["F", "4c", 0.1416, 0.4585, 0.2753], ["F", "4c", 0.1458, 0.9115, 0.8261], ["F", "4c", 0.1536, 0.6078, 0.7143]], "relaxed_in": "r²SCAN", "starting_structure": "a calculated one from the Alexandria database"}, "ground_state": {"method": "r²SCAN", "program": "our DFT code", "energy_above_hull_meV_per_atom": 0}, "repeats": [{"of": "relaxation and ground state", "report": ["VASP relaxed SrRuF₆ again in r²SCAN, from our DFT code's structure but with its own starting spins, with VASP's own PAW files and energies of the elements. Our DFT code's values are in brackets.", "It has space group C2, with a = 11.408 Å (11.411 Å), b = 8.525 Å (8.529 Å), c = 5.688 Å (5.687 Å), β = 115.78° (115.77°), and no atom shifted by more than 0.004 Å within the cell.", "Formation energy: −2.874 eV per atom (−2.861).", "Volume: 15.57 Å³ per atom (15.58).", "Gap: 0.80 eV (0.77).", "Net moment: 0.00 μB per formula unit (0.00).", "Largest site moment: 1.16 μB (1.16).", "Magnetism: undecided, since the lowest states are too close to rank with confidence. One has a net moment of 2.0 μB per formula unit, and the results here are for another, which is antiferromagnetic, with no net moment. Spins are opposed in all of the Ru–Ru pairs at 4.90 Å and in all at 5.17 Å. The spins form alternating (110) layers, 3.3 Å apart. The moments within atomic spheres, whose radii are about 0.4 of each atom's shortest bond and so grow with it, are Ru ±1.16, F6 ±0.10, F3 ±0.04, F4 ±0.10, F5 ±0.05 μB.", "This is the lowest state found from 11 collinear starts. On the structure relaxed from parallel spins, rougher runs with fewer k-points give the states these energies in meV per Ru, by the share of Ru–Ru pairs that are opposed: this order (all at 4.90 Å, all at 5.17 Å and none at 5.69 Å), −0.9; all at 4.90 Å, half at 5.17 Å and all at 5.69 Å, −0.4; none at 4.90 Å, half at 5.17 Å and all at 5.69 Å, −0.2; parallel, 0. With the full k-points, and relaxed only where that promised a gain, this state lies 0.9 meV per Ru below parallel spins. Relaxing this order promised next to no gain, so its structure is the one to which the parallel start relaxed. The gap depends on the order: in r²SCAN and on the same k-points, the other state, with a net moment of 2.0 μB per formula unit, has a gap that is 0.08 eV narrower. The list leaves out further states, from +5.9 up."], "run_times": {"this_calculation": ["VASP, r²SCAN single point, 18 runs: from 6.7 min (32 atoms, 15 k-points, spin-polarised, light settings) to 63 min (64 atoms, 24 k-points, spin-polarised, light settings) on 16 vCPUs, summing to 8.2 h.", "The learned potential PET-OMat, finite-difference Hessian to precondition DFT's relaxation (32 atoms): 24 s on 4 vCPUs (AMD EPYC).", "VASP, r²SCAN relaxation (32 atoms, 24 k-points, spin-polarised, 3 steps): 19 min on 32 vCPUs (Intel Xeon).", "VASP, r²SCAN single point with band energies (16 atoms, 105 k-points, bands at 420 k-points, spin-polarised): 17 min on 32 vCPUs (AMD EPYC).", "Together these used 150 vCPU-hours."]}}], "notes_on_the_results": {"notes": ["By their coarse meshes of k-points, the list's energies can be several meV off.", "The crystal's relaxation began in space group P312 with 8 atoms in the primitive cell, and didn't keep that symmetry.", "The magnetic order is undecided, since the lowest states are too close to rank with confidence. One of them has a net moment of 2.0 μB per formula unit, and the values are for another. Spins are parallel out to 4.90 Å, and opposed in half of the Ru–Ru pairs at 5.17 Å and in all at 5.38 Å. The spins form (001) layers 2.2 to 2.9 Å apart, two up and two down.", "This is the lowest state found from ten collinear starts. The list's distances and energies, per Ru, are from rougher runs with fewer k-points, on the structure to which parallel spins first relaxed. With the two compared states relaxed and with the full k-points, this state lies 0.3 meV per Ru below parallel spins. The gap depends on the order: in r²SCAN and on the same k-points, another state, with a net moment of 2.0 μB per formula unit, has a gap that is 0.06 eV narrower. The list leaves out further states, from +6.1 up. In the list, the state at 0 is a metal.", "Parallel spins gain 320 meV per Ru on leaving the crystal's symmetry, under which the electrons share a degenerate level's orbitals equally. That comes from filling some of those orbitals rather than others, together with the distortion, and mostly from the filling if the atoms hardly move. The comparison of the orders allows for it.", "The list is from before parallel spins gained 320 meV per Ru, so its differences hold much of that gain, and aren't couplings of the spins.", "Without a U, the gap in r²SCAN of a compound with moments on an open d shell can be several times too narrow.", "The ground state leaves out spin–orbit coupling, which is strong on Ru, and can change or remove the moments, and with them the order and any gap."]}}